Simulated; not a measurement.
{"formula": "AgBiF4", "space_group": "I4_1md", "property": "relaxed structure and formation energy", "method": {"name": "r²SCAN", "program": "dft", "known_error": "On oxides and halides in our tests, it missed measured formation enthalpies by 0.07 eV per atom and volumes by 1% on average. Its competing phases and elements may have used any of our builds. Put on one zero, their energies agreed within 0.13 meV per atom in nine of ten, but about one magnetic run in fifty ended in another state."}, "notes": ["A learned potential took the relaxation's first steps, and DFT finished it. No distortion of lower symmetry was looked for, except any that an order of spins or orbitals brings, so the crystal may be unstable against one.", "The values with spin–orbit coupling rest on a further run, with no atom moved. All the others leave it out. In our tests on four compounds of Pb, formation energies lay 0.12 eV per atom below measured enthalpies on average without the coupling, and 0.03 below with it.", "The hull is built from a list of measured and predicted phases of these elements, in the same method. Most of those were relaxed by a learned potential and then loosely by DFT, which in a few left the potential's cell as it was.", "In our tests the cohesive energies of 22 transition metals missed by 0.4 eV per atom on average, and a compound carries its elements' errors in proportion.", "Without spin–orbit coupling, which lowers free atoms of Tl, Pb, Bi and Po, the cohesive energy is too high.", "A label such as F1 counts that element's sites, in the structure's order.", "The formation energy is relative to fcc Ag, rhombohedral Bi and F₂ molecules.", "r²SCAN puts Cu's and Ag's filled d levels too high, so such a compound's gap is typically 1 to 2 eV too narrow, and can close.", "With spin–orbit coupling a gap in r²SCAN is usually too narrow, so it needn't be nearer the real one than the gap without."], "structure": {"cell": {"a": 7.656, "c": 7.494}, "sites": [["Ag", "4a", 0, 0, 0], ["Bi", "4a", 0, 0, 0.4922], ["F", "8b", 0, 0.1878, 0.2765], ["F", "8b", 0, 0.2035, 0.7362]], "relaxed_in": "r²SCAN", "before_relaxation": {"source": "a calculated one from the Alexandria database", "space_group": "I4_1md", "cell": {"a": 7.759, "c": 7.597}, "sites": [["Ag", "4a", 0, 0, 0], ["Bi", "4a", 0, 0, 0.4902], ["F", "8b", 0, 0.1894, 0.2759], ["F", "8b", 0, 0.2041, 0.7289]]}}, "values": {"formation_energy_eV_per_atom": -2.044, "energy_above_hull_meV_per_atom": 92, "cohesive_energy_eV_per_atom": 3.49, "band_gap_eV": 3.48, "gap_is_direct": false, "least_direct_gap_eV": 3.5, "density_g_per_cm3": 5.94, "volume_Å3_per_atom": 18.3, "magnetic_order": "none", "formation_energy_with_spin_orbit_eV_per_atom": -1.946, "band_gap_with_spin_orbit_eV": 2.8, "least_direct_gap_with_spin_orbit_eV": 2.86, "dimensions_of_bonding": 3, "is_polar": true, "nearest_neighbours_Å": {"Bi–F": 2.16, "Ag–F": 2.4}, "neighbours": {"Ag": "6 F (2 at 2.40 and 4 at 2.52 Å) [AgF₆ octahedron, angles 70 to 107°]", "Bi": "6 F (2 at 2.16, 2 at 2.27 and 2 at 2.40 Å) [BiF₆ octahedron, uneven bonds, angles 81 to 98°]", "F1": "1 Bi at 2.16 Å and 2 Ag at 2.40 and 2.52 Å", "F2": "2 Bi at 2.27 and 2.40 Å and 1 Ag at 2.52 Å"}, "shortest_distances_of_other_pairs_Å": {"Ag–Bi": 3.69}, "lowest_mixture_of_other_formulas": [{"formula": "AgBi4F13", "space_group": "I-4", "share_of_atoms": 0.75, "formation_energy_eV_per_atom": -2.462, "structure_is_by_analogy": true}, {"formula": "AgF", "space_group": "P6_3/mmc", "share_of_atoms": 0.25, "formation_energy_eV_per_atom": -1.159, "structure_is_from": "our own calculations"}], "energy_above_that_mixture_meV_per_atom": 92}, "notes_on_the_results": {"notes": ["Through its 6 F, Ag shares edges with 2 Bi, and corners with 4 Ag (Ag–F–Ag 120°) and 4 Bi. Through its 6 F, Bi shares edges with 2 Ag, and corners with 4 Ag and 4 Bi (Bi–F–Bi 132°).", "Another structure of this formula, one from Alexandria in space group P4/mmm, lies 73 meV per atom below the crystal. That structure has a formation energy of −2.117 eV per atom and 15.2 Å³ per atom, and is listed with 6 atoms in its primitive cell. On its own mesh of k-points, that structure's gap is 2.4 eV in r²SCAN.", "The AgF in the mixture lies 20 meV per atom below a measured form, which is in space group Fm-3m (COD 9008598).", "No moments survive from a start with parallel spins.", "The band gap is indirect, from a point near k = (0.45, 0, 0) to the zone-boundary point k = (0.5, 0, 0.5). The least direct gap lies at the zone-boundary point k = (0.5, 0, 0.5). Here k is in the reciprocal axes of the conventional cell."]}, "run_times": {"relaxation_and_ground_state": ["The learned potential PET-MAD, first guess at the structure, which DFT may not use (12 atoms): 16 s on 4 vCPUs (AMD EPYC).", "r²SCAN single point, 3 runs (12 atoms): from 7 s (3×3×3 k-mesh) to 17 s (192 k-points) on 4 vCPUs (AMD EPYC), summing to 39 s.", "r²SCAN relaxation (12 atoms, 45 k-points, 6 steps): 16 s on 4 vCPUs (AMD EPYC).", "r²SCAN single point with band energies, 2 runs (12 atoms, 45 k-points): 14 s (bands at 23 k-points) and 17 s (bands at 37 k-points) on 4 vCPUs (AMD EPYC).", "r²SCAN+SOC single point with band energies (12 atoms, 3×3×3 k-mesh, bands at 9 k-points): 23 s on 4 vCPUs (AMD EPYC).", "r²SCAN+SOC single point with band energies (12 atoms, 3×3×3 k-mesh, with a search for the band edges over many further k-points): 8 s on 16 vCPUs (AMD EPYC).", "Together these used 10 vCPU-minutes."]}}